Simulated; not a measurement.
{"what": "Modifying a surface, as before an etch: added F, on bare Mo(110)", "coverage": "18 F atoms in the cell, which is 21.5 per nm², or 3/2 for each (1×1) cell of the unreconstructed face", "series": "The coverage changes, through 1, 3, 4, 6, 9, 12, 18 and 24 in the cell.", "method": "Plane-wave PAW DFT in our DFT code, with a smooth cutoff centred on 570 eV, a shifted 4×4 mesh, a dipole correction, and Gaussian smearing of 0.2 eV, extrapolated to zero. Slabs and gases were relaxed in r²SCAN+rVV10. RPBE and rev-vdW-DF2 are single points on the r²SCAN+rVV10 structures and lattice, and of those only rev-vdW-DF2 has dispersion. The cell keeps the untreated lattice, so a modified layer can be strained. Energies have no zero-point, thermal or spin–orbit terms, and none is a barrier. Each slab's energy had a search for lower electronic states, spin-polarised ones included. Each gas is the lowest of a few shapes, in each functional's own lowest spin, which needn't be the measured ground state.", "starting_surface": "Mo₆₀, over 83.9 Å². The slab was cut from the bulk crystal, with 5 atomic layers. The lowest 2 are held at the bulk's places.", "search": "Basin hopping with short anneals, on the learned potentials PET-MAD-XS and PET-MAD-S (1.6), which have no spin, tried 20,977 structures, with the added atoms on the surface, in its bonds and beneath it. From the lowest, 200 more were tried on another learned potential. In at least one round the lowest there didn't count, as part of its layer had come off or stood too high. The lowest structures on like materials and with other added elements were also tried here, first on a learned potential. The surface's own atoms could move, but none was added or lost. A structure didn't count if a molecule had come off, if two like added atoms had bonded, if one lay among the held atoms, or if it stood over 6 Å above the starting top. DFT calculated 20 of them and relaxed 11, with PET-MAD-S choosing the optimiser's steps. DFT ranked them without spin, apart from the few that had a search for lower states, and then tried 11 of the others again with spin. The lowest in this cell needn't be the real surface's form, nor one that it can reach.", "known_errors": "This kind's check against measurements passed for structures, and missed for energies and levels. In r²SCAN+rVV10, 25 bond lengths of adatoms on metals, Si and Ge were off by a mean 1.3% (0.03 Å), and the commonest site was right in all 30 layers, though for I on Ni(100) the lowest structure was a rebuilt one, and not the measured overlayer. It overbound H, O, Cl and I on metals by a mean 12% of the bond to the free atom (0.41 eV in 14 cases, against a mark of 8%), and by 28% in the four with a halogen. On those 14, rev-vdW-DF2 erred by 12% and RPBE by 5%. They take the lowest calculated coverage, which can be below the measured one. In r²SCAN+rVV10, eight changes of a work function, ionisation energy or electron affinity were off by a mean 38% (0.51 eV, against a mark of 25%), and 11 of 12 measured signs were right. The largest error was 87% (2.6 eV), for O on diamond, where the search found a rebuilt layer that the real surface needn't have. Against nine measured enthalpies of reactions among main-group gases, the bare electronic energies were off by a mean 2% (0.16 eV) in r²SCAN+rVV10, 8% in RPBE, 5% in rev-vdW-DF2 and 2% in HSE06. Against four of tungsten's fluorides, which also lack spin–orbit coupling, r²SCAN+rVV10 overbound by a mean 7% (0.9 eV). Removal energies haven't been checked against measurements, and aren't etch rates. They can jump by several eV between coverages, with how well the hole heals. Of about 1,600 whose remaining atoms another calculation also reached, a fifth were over 10% lower with the rest in its lowest known form. RPBE's removal energies can be far below the others'. In one test each on Si, TiN and HfO₂, relaxing the slabs in RPBE at its own volume raised them by 1, 5 and 19% (up to 0.65 eV), which closed under a fifth of that difference. A second search, twice as hard and from another seed, ended over 0.05 eV a cell above or below the first in 3 of 78 plain overlayers, and in 33 of 76 rebuilt layers. Those 33 differed by a median 3% of the mean reaction energy (0.04 eV), and four by over 10%. On the same structures and one k-point, VASP differed from our DFT code by a mean 0.7% in both 173 reaction energies (0.01 eV) and 100 removal energies (0.03 eV). Lower structures can still have been missed. A rebuilt layer's shift of levels depends on the structure that its search ended in, which all the methods share. In 76 such layers a second search moved it by a mean 22% (0.24 eV) in r²SCAN+rVV10, and by up to 2 eV, with a change of sign. It moved 78 plain overlayers' shifts by a mean 4%, and seven of those by 0.05 to 0.5 eV. We relaxed two coverages of F on this face again in r²SCAN+rVV10, on a slab with two more free layers. That moved their mean energies from F₂ by under 1%, and their changes of the work function by at most 0.07 eV (3%).", "lowest_structure_in_r²SCAN+rVV10": "Back bonds broken in the cell: 6. Added atoms that lie beneath a neighbour: 1. Atoms other than H, N, O, S and halogens that lie over 1.2 Å from the starting places that they best match: 1 Mo (up to 5.7 Å; 1 lifted by over 1.5 Å, and at most 4.0).", "reaction_energies_eV (negative is downhill)": [{"reaction": "1/2 F₂(g) → F(surface)", "mean_from_the_starting_surface": {"r²SCAN+rVV10": -3.85, "RPBE": -3.23, "rev-vdW-DF2": -3.58}, "methods_on_its_sign": "they agree", "mean_from_12_to_18_in_the_cell": {"r²SCAN+rVV10": -2.99, "RPBE": -2.62, "rev-vdW-DF2": -2.83}}, {"reaction": "F(g) → F(surface)", "mean_from_the_starting_surface": {"r²SCAN+rVV10": -4.71, "RPBE": -4.21, "rev-vdW-DF2": -4.75}, "methods_on_its_sign": "they agree"}, {"reaction": "HF(g) → F(surface) + 1/2 H₂(g)", "mean_from_the_starting_surface": {"r²SCAN+rVV10": -1.04, "RPBE": -0.53, "rev-vdW-DF2": -0.87}, "methods_on_its_sign": "they agree"}], "taking_off_an_atom": {"about": "The energy to take one atom of the surface into the gas, alone or with ligands from within 5 Å. PET-MAD-S ranked up to 12 unlike atoms that have enough within that reach, mostly with only their own and the nearest others, and DFT relaxed what the easiest of those left behind. That had no further search, so each value is an upper bound on its reaction's energy in this cell. A lone atom was taken from a modified site. Bonds and moves are net changes, since a like atom can drop into the hole. Only these products were tried.", "from_this_surface": [{"leaves_as": "MoF₅(g)", "its_unpaired_electrons_in_r²SCAN+rVV10": 1, "energy_eV": {"r²SCAN+rVV10": 0.88, "RPBE": -0.08, "rev-vdW-DF2": 0.77}, "methods_on_the_sign": "they disagree, though the two with dispersion agree", "bonds_cut": {"Mo–F": 1}, "its_ligands": "It had 5 of its 5 ligands already.", "atoms_tried": 10, "largest_move_of_the_rest_Å": 0.37}, {"leaves_as": "MoF₄(g)", "its_unpaired_electrons_in_r²SCAN+rVV10": 2, "energy_eV": {"r²SCAN+rVV10": 1.86, "RPBE": 1.6, "rev-vdW-DF2": 2.14}, "methods_on_the_sign": "they agree", "bonds_cut": {"Mo–F": 2}, "net_bonds_gained_by_the_rest": {"Mo–F": 2}, "its_ligands": "It had 4 of its 4 ligands already.", "atoms_tried": 10, "largest_move_of_the_rest_Å": 2.42}, {"leaves_as": "MoF₆(g)", "its_unpaired_electrons_in_r²SCAN+rVV10": 0, "energy_eV": {"r²SCAN+rVV10": 0.87, "RPBE": -0.52, "rev-vdW-DF2": 0.47}, "methods_on_the_sign": "they disagree, though the two with dispersion agree", "bonds_cut": {"Mo–F": 2}, "net_bonds_gained_by_the_rest": {"Mo–F": 1}, "its_ligands": "It had 6 of its 6 ligands already.", "atoms_tried": 10, "largest_move_of_the_rest_Å": 0.55, "with_the_rest_in_its_lowest_known_form": {"about": "Another calculation reached a lower structure of the remaining atoms, by taking MoF₆ off the surface with added F (18 in the cell), in another structure of that surface. Getting there from this one may take several hops, which weren't calculated.", "energy_eV": {"r²SCAN+rVV10": 0.18, "RPBE": -1.2, "rev-vdW-DF2": -0.18}}}], "from_the_starting_surface": [{"leaves_as": "Mo(g)", "its_unpaired_electrons_in_r²SCAN+rVV10": 6, "energy_eV": {"r²SCAN+rVV10": 7.62, "RPBE": 7.07, "rev-vdW-DF2": 8.24}, "methods_on_the_sign": "they agree", "bonds_cut": {"Mo–Mo": 6}, "atoms_tried": 1, "largest_move_of_the_rest_Å": 0.08}]}, "the_modified_layer": {"about": "All in r²SCAN+rVV10, as means over each group. For the surface's own atoms, two numbers are the values before and after the modification. Bonds are judged by distance. A back bond joins two of the starting surface's atoms, other than H and terminal groups, and counts as broken once it's 25% longer or another atom has gone into it. ICOHP (more negative for a stronger covalent bond, and not a bond energy) and the bond order ICOBI come from our DFT code's own, still provisional projection, and compare only between bonds of the same elements. Bader's charges are left out where their basins are in doubt. Löwdin's depend on the projection, and show only trends.", "added_atoms": [{"atoms": "7 F, bonded to 2 Mo", "height_over_those_Å": 1.45, "Bader_charge_e": -0.65, "Löwdin_charge_e": -0.44, "F–Mo": {"length_Å": 2.065, "range_Å": [2.02, 2.12], "ICOHP_eV": -2.92, "ICOBI": 0.32}}, {"atoms": "5 F, bonded to 3 Mo", "height_over_those_Å": 1.33, "Bader_charge_e": -0.68, "Löwdin_charge_e": -0.44, "F–Mo": {"length_Å": 2.181, "range_Å": [2.05, 2.47], "ICOHP_eV": -2.09, "ICOBI": 0.22}}, {"atoms": "5 F, bonded to 1 Mo", "height_over_those_Å": 0.22, "Bader_charge_e": -0.56, "Löwdin_charge_e": -0.36, "F–Mo": {"length_Å": 1.834, "ICOHP_eV": -6.19, "ICOBI": 0.83}}, {"atoms": "1 F, bonded to 3 Mo, with at least one of those over 0.6 Å above it", "height_over_those_Å": 0.58, "Bader_charge_e": -0.73, "Löwdin_charge_e": -0.52, "F–Mo": {"length_Å": 2.271, "range_Å": [2.11, 2.53], "ICOHP_eV": -1.83, "ICOBI": 0.19}}], "lowest_and_highest_added_atom_over_the_starting_top_Å": [0.91, 5.83], "mean_distance_to_the_nearest_like_added_atom_Å": {"F": 2.48}, "the_surface's_atoms": [{"atoms": "2 Mo, bonded to 2 F of the added atoms", "rise_Å": -0.09, "Bader_charge_e": [-0.07, 0.59], "change_of_Löwdin_charge_e": 0.49, "back_bonds_an_atom": {"before": 6.0, "kept": 5.5, "broken": 0.5}, "kept_back_bonds": {"to": "Mo", "length_Å": [2.693, 2.695], "ICOHP_eV": [-2.27, -2.07], "ICOBI": [0.629, 0.567]}}, {"atoms": "9 Mo, bonded to 3 F of the added atoms", "rise_Å": 0.08, "Bader_charge_e": [-0.07, 0.73], "change_of_Löwdin_charge_e": 0.58, "back_bonds_an_atom": {"before": 6.0, "kept": 5.7, "broken": 0.3, "new": {"Mo": 0.2}}, "kept_back_bonds": {"to": "Mo", "length_Å": [2.694, 2.721], "ICOHP_eV": [-2.27, -2.02], "ICOBI": [0.628, 0.554]}}, {"atoms": "1 lifted Mo, bonded to 6 F of the added atoms", "rise_Å": 4.04, "Bader_charge_e": [-0.07, 3.02], "change_of_Löwdin_charge_e": 2.08, "size_of_the_Hirshfeld_moment_μB": [0, 0.51], "back_bonds_an_atom": {"before": 6.0, "kept": 0.0, "broken": 6.0}}], "broken_back_bonds_in_the_cell": 6, "the_cell's_net_and_summed_absolute_moments_μB": {"after": [0.65, 0.7]}}, "levels_eV": {"work_function_before_and_after": {"r²SCAN+rVV10": [4.66, 6.55], "RPBE": [4.38, 6.05], "rev-vdW-DF2": [4.78, 6.34]}, "its_change": {"r²SCAN+rVV10": 1.89, "RPBE": 1.67, "rev-vdW-DF2": 1.57}}, "other_structures": {"others_that_r²SCAN+rVV10_relaxed_to_within_0.01_to_0.2_eV_a_cell": 4, "some_with_other_sites_or_bonds (which needn't be the next lowest)": [{"r²SCAN+rVV10_energy_above_this_one_eV_a_cell": 0.04, "added_atoms": "8 F bonded to 2 Mo; 5 F bonded to 1 Mo; 4 F bonded to 3 Mo; 1 F bonded to 2 Mo, with at least one of those over 0.6 Å above it. Broken bonds of the surface's own: 6."}]}, "structure": {"about": "Relaxed in r²SCAN+rVV10, in Cartesian Å, and without its 36 deepest atoms.", "cell": [[10.428, 0.0, 0.0], [-3.792, 8.044, 0.0], [0.0, 0.0, 28.0]], "added": ["F 3.26 5.51 16.64", "F 2.29 3.75 14.96", "F 4.85 4.14 14.80", "F 4.50 6.71 14.66", "F 1.99 6.24 14.27", "F 3.53 4.94 12.77", "F 8.19 2.49 12.59", "F 9.35 0.36 12.50", "F 0.81 4.22 12.48", "F 3.04 2.38 12.48", "F 5.69 3.40 12.30", "F -1.99 4.88 12.25", "F -2.05 7.41 12.25", "F 5.16 0.82 12.19", "F 5.90 5.89 12.15", "F 0.73 1.90 12.15", "F 3.35 7.28 12.06", "F 0.51 6.47 11.71"], "others": ["Mo 3.40 5.23 14.85", "Mo 9.36 1.82 11.03", "Mo 1.93 3.34 10.95", "Mo 4.62 4.56 10.92", "Mo 7.28 3.28 10.91", "Mo 4.21 2.04 10.87", "Mo -0.38 4.77 10.86", "Mo 5.24 7.34 10.82", "Mo -2.77 6.10 10.80", "Mo 2.26 5.85 10.78", "Mo 6.62 0.74 10.77", "Mo 1.38 0.58 10.66", "Mo 0.48 2.71 8.75", "Mo 6.16 5.32 8.71", "Mo -1.86 4.00 8.71", "Mo 2.86 1.32 8.71", "Mo 3.78 6.68 8.71", "Mo 5.24 0.00 8.68", "Mo 5.70 2.71 8.66", "Mo 3.33 4.01 8.66", "Mo 10.41 0.01 8.66", "Mo -1.39 6.67 8.65", "Mo 8.08 1.36 8.64", "Mo 0.95 5.37 8.62"]}, "run_times": ["r²SCAN+rVV10 relaxation of the starting surface in our DFT code, with other functionals' single points (60 atoms): 2,404 s on 16 vCPUs (AMD EPYC).", "r²SCAN+rVV10 relaxations of a gas in our DFT code, with other functionals' single points, 8 runs (1 to 7 atoms): 29 to 2,846 s each on 8 vCPUs (AMD EPYC, Intel Xeon).", "relaxations with the treatment undone, on the learned potential PET-MAD-S (1.6): 23 s on 32 vCPUs (Intel Xeon).", "r²SCAN+rVV10 relaxations of the surfaces that products leave behind, in our DFT code, with other functionals' single points, 2 runs (59 to 72 atoms): 1,392 to 4,651 s each on 32 vCPUs (AMD EPYC, Intel Xeon).", "basin hopping on the learned potentials PET-MAD-XS and PET-MAD-S (1.6), 2 runs (78 atoms): 2,124 to 2,250 s each on 16 vCPUs (AMD EPYC, Intel Xeon).", "random changes to structures, with no calculation: 10 s on 4 vCPUs (AMD EPYC).", "relaxations with a learned potential, and not DFT, 3 runs (78 atoms): 1 to 42 s each on one shared H100.", "r²SCAN+rVV10 relaxations of a coverage's candidates in our DFT code, with other functionals' single points (78 atoms): 4,588 s on 60 vCPUs (AMD EPYC).", "r²SCAN+rVV10 relaxations of a coverage's candidates in our DFT code, with other functionals' single points (78 atoms): 17,796 s on 32 vCPUs (Intel Xeon).", "a look for atoms to remove, on the learned potential PET-MAD-S (1.6): 64 s on 32 vCPUs (AMD EPYC 9755)."]}